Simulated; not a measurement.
{"formula": "Sr4Pt3Ge", "space_group": "Pmm2", "property": "relaxed structure and formation energy", "method": {"name": "r²SCAN", "program": "our DFT code", "known_error": "On alloys and other crystals with few anions or none in our tests, it missed measured formation enthalpies by 0.05 eV per atom and volumes by 1.5% on average. Its competing phases and elements may have used any of our builds. Put on one zero, their energies agreed within 0.13 meV per atom in nine of ten, but about one magnetic run in fifty ended in another state."}, "notes": ["A learned potential took the relaxation's first steps, and DFT finished it. No distortion of lower symmetry was looked for, except any that an order of spins or orbitals brings, so the crystal may be unstable against one.", "The values with spin–orbit coupling rest on a further run, with no atom moved. All the others leave it out. In our tests on six compounds, our DFT code and VASP differed by 0.01 eV per atom on average in the coupling's effect on the formation energy.", "The hull is built from a list of measured and predicted phases of these elements, in the same method. Most of those were relaxed by a learned potential and then loosely by DFT, which in a few left the potential's cell as it was.", "In our tests the cohesive energies of 22 transition metals missed by 0.4 eV per atom on average, and a compound carries its elements' errors in proportion.", "The states at the Fermi level are averaged over about 0.1 eV.", "A label such as Sr1 counts that element's sites, in the structure's order.", "The formation energy is relative to fcc Sr (ferromagnetic in r²SCAN, unlike the real metal; the moments lower that metal by about 8 meV per Sr atom), fcc Pt and diamond Ge.", "Our list of phases has no other structure of this formula, so none was compared."], "values": {"formation_energy_eV_per_atom": -0.837, "energy_above_hull_meV_per_atom": 42, "cohesive_energy_eV_per_atom": 4.35, "band_gap_eV": 0.0, "states_at_fermi_level_per_eV_per_atom": 0.42, "unenhanced_sommerfeld_coefficient_mJ_per_K2_per_mol_of_atoms": 0.99, "density_g_per_cm3": 7.55, "volume_Å3_per_atom": 27.71, "magnetic_order": "none", "formation_energy_with_spin_orbit_eV_per_atom": -0.8, "band_gap_with_spin_orbit_eV": 0.0, "states_at_fermi_level_with_spin_orbit_per_eV_per_atom": 0.43, "dimensions_of_bonding": 3, "is_polar": true, "nearest_neighbours_Å": {"Pt–Ge": 2.48, "Pt–Pt": 2.75, "Sr–Pt": 3.07}, "neighbours": {"Sr1": "3 Pt (2 at 3.09 and 1 at 3.13 Å), 4 Ge at 3.35 Å and 6 Sr (2 at 3.97 and 4 at 4.00 Å)", "Sr2": "5 Pt (1 at 3.07 and 4 at 3.36 Å), 2 Ge at 3.12 Å and 6 Sr (4 at 3.93 and 2 at 3.97 Å)", "Sr3": "7 Pt (2 at 3.23, 4 at 3.25 and 1 at 3.47 Å) and 6 Sr (2 at 3.76 and 4 at 3.93 Å)", "Sr4": "6 Pt (2 at 3.19 and 4 at 3.24 Å), 1 Ge at 3.54 Å and 6 Sr (2 at 3.76 and 4 at 4.00 Å)", "Pt1 and Pt2": "2 Pt at 2.75 Å (109° apart) and 7 Sr at 3.07 to 3.25 Å", "Pt3": "2 Ge at 2.48 Å (130° apart) and 7 Sr (2 at 3.09, 4 at 3.36 and 1 at 3.47 Å)", "Ge": "2 Pt at 2.48 Å (130° apart) and 7 Sr (2 at 3.12, 4 at 3.35 and 1 at 3.54 Å)"}, "lowest_mixture_of_other_formulas": [{"formula": "Sr3Pt2", "space_group": "R-3", "share_of_atoms": 0.625, "formation_energy_eV_per_atom": -0.808, "structure_is_from": "the Materials Project"}, {"formula": "SrPtGe", "space_group": "P2_13", "share_of_atoms": 0.375, "formation_energy_eV_per_atom": -0.996, "structure_is_from": "the Materials Project"}], "energy_above_that_mixture_meV_per_atom": 42}, "structure": {"cell": {"a": 4.464, "b": 4.487, "c": 11.067}, "sites": [["Sr", "1a", 0, 0, 0], ["Sr", "1b", 0, 0.5, 0.2959], ["Sr", "1c", 0.5, 0, 0.5064], ["Sr", "1d", 0.5, 0.5, 0.779], ["Pt", "1a", 0, 0, 0.7176], ["Pt", "1b", 0, 0.5, 0.5736], ["Pt", "1c", 0.5, 0, 0.1933], ["Ge", "1d", 0.5, 0.5, 0.0986]], "relaxed_in": "r²SCAN", "before_relaxation": {"source": "a calculated one from the Alexandria database", "space_group": "Pmm2", "cell": {"a": 4.451, "b": 4.517, "c": 11.222}, "sites": [["Sr", "1a", 0, 0, 0], ["Sr", "1b", 0, 0.5, 0.2968], ["Sr", "1c", 0.5, 0, 0.5086], ["Sr", "1d", 0.5, 0.5, 0.7796], ["Pt", "1a", 0, 0, 0.7196], ["Pt", "1b", 0, 0.5, 0.5732], ["Pt", "1c", 0.5, 0, 0.1949], ["Ge", "1d", 0.5, 0.5, 0.0975]]}}, "notes_on_the_results": {"notes": ["No lower state came from starting with parallel spins."]}, "run_times": {"relaxation_and_ground_state": ["The learned potential PET-MAD, first guess at the structure, which DFT may not use (8 atoms): 14 s on 4 vCPUs (AMD EPYC).", "Our DFT code, r²SCAN single point, 5 runs (8 atoms): from 13 s (168 k-points, light settings) to 30 s (168 k-points, spin-polarised, light settings) on 4 vCPUs (AMD EPYC), summing to 1.9 min.", "Our DFT code, r²SCAN relaxation (8 atoms, 196 k-points, 5 steps): 15 s on 16 vCPUs (AMD EPYC).", "Our DFT code, r²SCAN single point with band energies (8 atoms, 196 k-points, bands at 197 k-points): 13 s on 16 vCPUs (AMD EPYC).", "Our DFT code, r²SCAN single point with density of states (8 atoms, 96 k-points, 768-point k-mesh for the density of states): 12 s on 16 vCPUs (AMD EPYC).", "Our DFT code, r²SCAN+SOC single point with density of states (8 atoms, 96 k-points, 768-point k-mesh for the density of states): 36 s on 16 vCPUs (AMD EPYC).", "Together these used 29 vCPU-minutes."]}}